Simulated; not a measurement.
{"formula": "C4H14N2O11S2U", "space_group": "C2/c", "property": "Bader charges", "method": {"name": "r²SCAN+rVV10, with Bader's analysis of the density", "program": "our DFT code", "known_error": "In our tests on over 100 crystals, our DFT code's and VASP's mean charges of an element differed by 0.01 e in the median, and by about 0.3 e at most, in perchlorates, where our DFT code's match a calculation with all the electrons."}, "notes": ["Sites are numbered by element in the order of the structure's list, and are given only where an element's atoms differ by 0.05 e or more.", "A Bader charge is not an oxidation state: in a salt it's usually smaller, and in an alloy it also counts how the atoms share the space.", "Our own script averages the atoms' charges, and gives any maximum of the density on a bond between two like atoms of a non-metal or metalloid to those atoms.", "The values leave out spin–orbit coupling.", "The remaining notes are on the crystal's structure and ground state.", "The gap in r²SCAN+rVV10 is typically 20 to 30% too narrow, by our tests.", "With spin–orbit coupling a gap in r²SCAN+rVV10 is usually too narrow, so it needn't be nearer the real one than the gap without."], "caution": "The crystal's structure or ground state is in some doubt; see the notes after the results.", "values": {"mean_charges_e": {"N": -1.12, "H": 0.3, "U": 3.14, "C": 0.28, "O": -1.31, "S": 4.08}, "charges_of_unlike_sites_e": {"H1": 0.65, "H2": 0.1, "H3": 0.52, "H4": 0.11, "H5": 0.1, "H6": 0.51, "H7": 0.11, "O1": -1.28, "O2": -1.38, "O3": -1.4, "O4": -1.41, "O5": -0.93, "O6": -1.42}, "mean_basin_volumes_Å3": {"N": 10.8, "H": 4.2, "U": 14.3, "C": 8.0, "O": 16.2, "S": 3.5}}, "structure": {"cell": {"a": 14.643, "b": 7.604, "c": 11.677, "beta": 105.85}, "sites": [["N", "8f", 0.2271, 0.0772, 0.0337], ["H", "8f", 0.026, 0.012, 0.6965], ["H", "8f", 0.12, 0.1962, 0.8996], ["H", "8f", 0.1777, 0.0063, 0.555], ["H", "8f", 0.1737, 0.2845, 0.1133], ["H", "8f", 0.184, 0.0268, 0.85], ["H", "8f", 0.2118, 0.4945, 0.9589], ["H", "8f", 0.2277, 0.3261, 0.7908], ["U", "4e", 0, 0.3801, 0.25], ["C", "8f", 0.1901, 0.1399, 0.9086], ["C", "8f", 0.243, 0.2264, 0.1199], ["O", "4e", 0, 0.06, 0.25], ["O", "8f", 0.0003, 0.2728, 0.4384], ["O", "8f", 0.0073, 0.3677, 0.6354], ["O", "8f", 0.0904, 0.1063, 0.6082], ["O", "8f", 0.1268, 0.3801, 0.2953], ["O", "8f", 0.149, 0.3897, 0.5647], ["S", "8f", 0.0651, 0.286, 0.562]], "relaxed_in": "r²SCAN+rVV10", "starting_structure": "a measured one from the Crystallography Open Database"}, "ground_state": {"method": "r²SCAN+rVV10", "program": "our DFT code", "energy_above_hull_meV_per_atom": 96, "magnetic_order": "none"}, "notes_on_the_results": {"notes": ["The remaining notes are on the crystal's structure and ground state.", "The ground state's band edges weren't searched for again with spin–orbit coupling, so its gap with that may be too wide."]}, "run_times": {"this_property": ["Our DFT code, r²SCAN+rVV10 single point with Bader charges (68 atoms, 72 k-points): 64 s on 16 vCPUs (AMD EPYC)."]}}